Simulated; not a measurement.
{"formula": "Cs2La2US6", "space_group": "C2/m", "property": "refractive index and optical absorption", "method": {"name": "r²SCAN+rVV10 by independent particles, moved to HSE06's gap, without excitons, local fields, phonons or spin–orbit coupling", "program": "dft", "known_error": "We have no test on magnets, and in our tests on 54 other crystals with direct gaps over 1.2 eV, it missed the refractive index measured below the gap by 3% on average."}, "notes": ["Spin–orbit coupling, which is left out, splits a partly filled f shell, and may change the gap and this spectrum markedly.", "The onsets share the error of HSE06's gap. We have no test on such magnets, and in our tests on four magnetic dioxides of actinides HSE06 missed the measured gap by 0.3 eV on average.", "The remaining notes are on the crystal's structure and ground state.", "A partly filled 5f shell has several states in r²SCAN, and a calculation can end in one that is up to 0.1 eV per atom above the lowest, with another gap and another ranking of the magnetic orders.", "The ground state's moments on uranium are the spins alone, without the orbital moments that spin–orbit coupling brings. The real moments on uranium, and their order, may be quite different, or they may vanish.", "r²SCAN puts the filled 5f levels of uranium too high and the empty ones too low, so the real gap may be much wider than r²SCAN's.", "r²SCAN+rVV10 can choose the wrong magnetic order, or give one to a crystal that really has none."], "caution": "The crystal's structure or ground state is in some doubt; see the notes after the results.", "structure": {"cell": {"a": 7.316, "b": 12.611, "c": 8.482, "beta": 107}, "sites": [["Cs", "4g", 0, 0.1702, 0], ["La", "4h", 0, 0.3339, 0.5], ["U", "2c", 0, 0, 0.5], ["S", "4i", 0.2513, 0, 0.3194], ["S", "8j", 0.2186, 0.1597, 0.6808]], "relaxed_in": "r²SCAN+rVV10", "starting_structure": "a calculated one from the Alexandria database"}, "values": {"refractive_index_at_long_wavelengths": 2.01, "electronic_permittivity": 4.05, "refractive_index_at_589_nm": 2.08, "refractive_index_at_589_nm_by_polarisation": {"perpendicular to the ab plane": 1.98, "at 6° from a": 2.12, "at 6° from b": 2.13}, "birefringence_at_long_wavelengths": 0.126, "birefringence_at_589_nm": 0.149, "abbe_number": null, "onset_of_direct_absorption_at_1_per_μm_eV": 3.5, "onset_above_band_gap_eV": 0.78, "onset_of_direct_absorption_at_10_per_μm_eV": 4.53, "direct_absorption_at_589_nm_per_μm": 0, "efficiency_of_an_ideal_solar_cell_0.5_μm_thick_by_direct_absorption_percent": 1.9}, "ground_state": {"method": "r²SCAN+rVV10", "program": "dft", "energy_above_hull_meV_per_atom": 32, "magnetic_order": "antiferromagnetic"}, "notes_on_the_results": {"notes": ["Every transition is moved up by 1.83 eV, which makes the least direct gap 2.73 eV, as in HSE06. That is also its band gap, to within 0.02 eV.", "The transition across r²SCAN+rVV10's least direct gap is forbidden or nearly so: its Kane energy 2|p|²/m is under 0.01 eV. The first transition at that point whose mean Kane energy is 1 eV or more lies 2.60 eV higher.", "Direct absorption that is under 1 per μm, but can still matter in a thick piece, begins at the least direct gap of 2.73 eV.", "The polarisations' onsets lie close together: their spread, from where one reaches 1 per μm to where all do, is 0.08 eV.", "Up to 10 eV, the mean ε₂, smoothed by 0.1 eV, has peaks of 5.1 at 6.6 eV and 6.3 at 9.0 eV.", "The mean index rises by 0.0524 from 656 to 486 nm, for an Abbe number of 20.6, which doesn't count, since the crystal absorbs at or near those wavelengths.", "Sunlight (AM1.5G) offers 3.8 mA/cm² above the band gap of 2.72 eV, of which a film 500 nm thick on a mirror, with no reflection at its front, absorbs 0.9. With only the radiative loss of a perfect absorber with that gap, a film's efficiency would be 1.9%. That is as uncertain as the absorption near the edge.", "The shift exceeds the gap that it corrects, so the strength of the absorption near the edge is uncertain. Where that absorption is strong, the index is uncertain too, even at long wavelengths. In a magnet one shift for all transitions is crude, and those within an ion's own shell, which colour many such crystals, are missing. Its magnetic order, with its orbitals, has less symmetry than the given structure, and so adds to any difference between polarisations. Domains, or warmth, would average that part out. With uranium, spin–orbit coupling could lower the edge by anything from almost nothing to about 1.2 eV, and no value from this spectrum is corrected for that. If p, d or f levels of uranium form a band edge, spin–orbit coupling mixes them, which can brighten a weak or forbidden transition, though not one that parity forbids. r²SCAN+rVV10 misplaces the f levels of La and uranium, so the transitions from or to them are unreliable.", "The remaining notes are on the crystal's structure and ground state.", "In its magnetic order, a distortion strains the crystal by up to 0.2%, which is averaged out in the structure that is given."]}, "run_times": {"this_property": ["HSE06 single point with band energies, 2 runs (22 atoms, 12 k-points, bands at 6 k-points, spin-polarised): 23 to 50 min each on 32 vCPUs (AMD EPYC).", "PBEsol+U single point, 2 runs (22 atoms, 4 k-points, spin-polarised): 17 s to 3.5 min each on 4 vCPUs (AMD EPYC).", "PBEsol+U search for the lowest filling of the orbitals (22 atoms, 4 k-points, spin-polarised, light settings): 4.0 min on 4 vCPUs (AMD EPYC).", "r²SCAN+rVV10 single point with independent-particle optics, with its SCF unconverged (22 atoms, 64 k-points, 200 empty bands, spin-polarised): 5.4 min on 16 vCPUs (AMD EPYC).", "r²SCAN+rVV10 single point with independent-particle optics (22 atoms, 64 k-points, 200 empty bands, k·p interpolation between the k-points, spin-polarised): 57 min on 32 vCPUs (Intel Xeon).", "r²SCAN+rVV10 single point with independent-particle optics (22 atoms, 64 k-points, 1 k-point for the optics, 109 empty bands, spin-polarised): 17 min on 16 vCPUs (AMD EPYC).", "Together these used 76 vCPU-hours."]}}